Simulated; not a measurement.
{"formula": "K2CeNb5O15", "space_group": "P4/mbm", "property": "refractive index and optical absorption", "method": {"name": "r²SCAN+U by independent particles, moved to HSE06's gap, without excitons, local fields, phonons or spin–orbit coupling", "program": "dft", "known_error": "We have no test on magnets, and in our tests on 54 other crystals with direct gaps over 1.2 eV, it missed the refractive index measured below the gap by 3% on average."}, "notes": ["Spin–orbit coupling, which is left out, splits a partly filled f shell, and may change the gap and this spectrum markedly.", "The onsets share the error of HSE06's gap. We have no test on such magnets, and in our tests on 44 magnetic insulators of 3d metals HSE06 missed the measured gap by 0.7 eV on average.", "Coordinates of k are in the reciprocal axes of the conventional cell.", "The remaining notes are on the crystal's structure and ground state.", "In our tests on UO₂, CeO₂ and CeF₃, the gap in r²SCAN+U was about 1 to 3 eV too narrow (against the measured gaps in Chen and Kaltsoyannis, J. Phys. Chem. C 126, 11426, 2022; Lukens et al., Chemical Science, 2023; and Itoh et al., Journal of Luminescence, 2009).", "r²SCAN+U can choose the wrong magnetic order, or give one to a crystal that really has none."], "caution": "Some of these results are doubtful; see the notes after them.", "structure": {"cell": {"a": 12.607, "c": 3.916}, "sites": [["K", "4g", 0.1708, 0.6708, 0], ["Ce", "2a", 0, 0, 0], ["Nb", "2c", 0, 0.5, 0.5], ["Nb", "8j", 0.0763, 0.214, 0.5], ["O", "2d", 0, 0.5, 0], ["O", "4h", 0.2836, 0.7836, 0.5], ["O", "8i", 0.0791, 0.1925, 0], ["O", "8j", 0.0016, 0.6574, 0.5], ["O", "8j", 0.0602, 0.867, 0.5]], "relaxed_in": "r²SCAN+U (U = 1 eV on Ce)", "starting_structure": "a calculated one from the Materials Project"}, "values": {"refractive_index_at_long_wavelengths": 2.18, "electronic_permittivity": 4.74, "refractive_index_at_589_nm": 2.26, "refractive_index_at_589_nm_by_polarisation": {"across c": 2.26, "along c": 2.27}, "birefringence_at_long_wavelengths": 0.02, "birefringence_at_589_nm": 0.014, "abbe_number": null, "onset_of_direct_absorption_at_1_per_μm_eV": 2.73, "onset_above_band_gap_eV": 0.76, "onset_of_direct_absorption_at_10_per_μm_eV": 4.74, "direct_absorption_at_589_nm_per_μm": 0.34, "efficiency_of_an_ideal_solar_cell_0.5_μm_thick_by_direct_absorption_percent": 8.8}, "ground_state": {"method": "r²SCAN+U", "program": "dft", "energy_above_hull_meV_per_atom": 0, "magnetic_order": "ferromagnetic", "kind_of_order_is_decided_in_this_method": false}, "notes_on_the_results": {"notes": ["Every transition is moved up by 1.37 eV, which makes the least direct gap 2.04 eV, as in HSE06. The band gap in HSE06 is 1.97 eV, and without phonons nothing is absorbed between the two.", "The transition across r²SCAN+U's least direct gap, at a point near k = (0.23, 0.23, 0), is forbidden or nearly so: its Kane energy 2|p|²/m is under 0.01 eV. The first transition at that point whose mean Kane energy is 1 eV or more lies 2.41 eV higher.", "Direct absorption that is under 1 per μm, but can still matter in a thick piece, begins at the least direct gap of 2.04 eV.", "Some polarisation reaches 1 per μm at 2.35 eV, and each has done so by 2.97 eV. But they don't all reach it at once until 4.39 eV. By axis, it is first reached at 2.35 eV across c and 2.96 eV along c.", "Up to 9 eV, the mean ε₂, smoothed by 0.1 eV, has peaks of 0.15 at 2.8 eV and 8.5 at 6.4 eV.", "Light of 589 nm lies above the direct gap, so the index there is the real part of a complex one, which we haven't tested and which can change fast with the wavelength. The mean index rises by 0.0509 from 656 to 486 nm, for an Abbe number of 24.8, which doesn't count, since the crystal absorbs at or near those wavelengths.", "Sunlight (AM1.5G) offers 15.4 mA/cm² above the band gap of 1.97 eV, of which a film 500 nm thick on a mirror, with no reflection at its front, absorbs 5.8 by direct transitions. With only the radiative loss of a perfect absorber with that gap, a film's efficiency would be 8.8%. That is as uncertain as the absorption near the edge.", "The shift exceeds the gap that it corrects, so the strength of the absorption near the edge is uncertain. Where that absorption is strong, the index is uncertain too, even at long wavelengths. In a magnet one shift for all transitions is crude, and those within an ion's own shell, which colour many such crystals, are missing. r²SCAN+U misplaces the f levels of Ce, so the transitions from or to them are unreliable.", "The remaining notes are on the crystal's structure and ground state.", "The magnetic order is undecided, since the lowest states are too close to rank with confidence.", "The gap depends on the order: in r²SCAN+U and on the same k-points, another state, with opposed spins and no net moment, has a gap that is 0.05 eV wider."]}, "run_times": {"this_property": ["HSE06 single point with band energies (46 atoms, 12 k-points, bands at 4 k-points, spin-polarised): 9.8 min on 32 vCPUs (Intel Xeon).", "r²SCAN+U single point with independent-particle optics, 2 runs (46 atoms, 96 k-points, spin-polarised): 3.0 min (1 k-point for the optics, 132 empty bands) and 1.7 h (208 empty bands, k·p interpolation between the k-points) on 16 vCPUs (Intel Xeon).", "Together these used 33 vCPU-hours."]}}